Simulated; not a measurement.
{"formula": "CaAl4O7", "space_group": "C2/c", "property": "band gap", "method": {"name": "HSE06, without phonons or spin–orbit coupling, but for the values that name the coupling", "program": "dft"}, "notes": ["Coordinates of k are in the reciprocal axes of the conventional cell.", "The remaining notes are on the crystal's structure and ground state.", "A crystal with this formula and space group has been made, but this one began from another, predicted structure, and needn't have the same arrangement of atoms."], "values": {"band_gap_eV": 6.18, "gap_type": "indirect", "valence_top_at": "zone-boundary point k = (1, 0, 0)", "conduction_bottom_at": "Γ", "least_direct_gap_eV": 6.24, "least_direct_gap_at": "Γ", "band_gap_with_spin_orbit_eV": 6.18}, "structure": {"cell": {"a": 12.647, "b": 9.104, "c": 5.207, "beta": 98.29}, "sites": [["Ca", "4e", 0, 0.1456, 0.25], ["Al", "8f", 0.1099, 0.4414, 0.5077], ["Al", "8f", 0.1704, 0.0938, 0.7213], ["O", "4e", 0, 0.4954, 0.25], ["O", "8f", 0.1147, 0.041, -0.0057], ["O", "8f", 0.1167, 0.2557, 0.5839], ["O", "8f", 0.1908, 0.4416, 0.2343]], "relaxed_in": "r²SCAN", "starting_structure": "a calculated one from the Open Quantum Materials Database"}, "ground_state": {"method": "r²SCAN", "program": "dft", "energy_above_hull_meV_per_atom": 52, "band_gap_eV": 5.1, "magnetic_order": "none"}, "notes_on_the_results": {"notes": ["Spin–orbit coupling doesn't change the gap in r²SCAN on this structure, and so is taken not to change HSE06's.", "The remaining notes are on the crystal's structure and ground state.", "Another structure of this formula, a measured one (COD 3500014) in space group C2/c too but with its atoms arranged differently, lies 49 meV per atom below the crystal."], "on_the_method": {"known_error": "In our tests on 19 crystals other than halides to which it gave over 6 eV, HSE06 missed the measured gap, mostly an edge of absorption, by 0.65 eV on average, and was usually too narrow."}}, "run_times": {"this_property": ["HSE06 single point with band energies (24 atoms, 24 k-points, bands at 4 k-points): 18 s on 16 vCPUs (AMD EPYC).", "r²SCAN+SOC single point with band energies (24 atoms, 30 k-points, with a search for the band edges over many further k-points): 13 s on 16 vCPUs (AMD EPYC).", "Together these used 8.3 vCPU-minutes.", "Of these, the runs added for a study of the band edges with spin–orbit coupling (methods run: r²SCAN+SOC) used 3.5 vCPU-minutes.", "A calculation may also rest on runs that weren't added for it."]}}